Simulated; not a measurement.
{"formula": "C15H10O2", "space_group": "P-1", "property": "refractive index and optical absorption", "method": {"name": "r²SCAN+rVV10 by independent particles, moved to HSE06's gap, without excitons, local fields, phonons or spin–orbit coupling", "program": "dft", "known_error": "In our tests on three crystals of molecules or rare-gas atoms the refractive index was 6 to 9% too high, partly because their relaxed cells are denser than the measured ones."}, "notes": ["Local fields, which are strong in a molecule or a molecular ion, would lower the index most along its bonds, and can halve the birefringence, though they hardly changed a carbonate's.", "The onsets rest on HSE06's gap, which is too narrow in such crystals, and leave out excitons, which lower a real edge and so take back much of that error, or reverse it. In our two tests, that gap lay 0.3 and 0.4 eV above the measured edge of absorption.", "Coordinates of k are in the reciprocal axes of the conventional cell.", "The remaining notes are on the crystal's structure and ground state.", "In a crystal of molecules, the gap in r²SCAN+rVV10 was typically 35 to 45% narrower than by G₀W₀ in our tests."], "structure": {"cell": {"a": 6.866, "b": 8.41, "c": 9.042, "alpha": 93.36, "beta": 92.9, "gamma": 98.24}, "sites": [["C", "2i", 0.0326, 0.4077, 0.169], ["C", "2i", 0.0254, 0.7213, 0.9335], ["C", "2i", 0.1046, 0.4977, 0.7815], ["C", "2i", 0.2224, 0.7593, 0.9899], ["C", "2i", 0.2534, 0.041, 0.7187], ["C", "2i", 0.2634, 0.8063, 0.5247], ["C", "2i", 0.2666, 0.8918, 0.1011], ["C", "2i", 0.3007, 0.5349, 0.835], ["C", "2i", 0.3417, 0.9155, 0.641], ["C", "2i", 0.34, 0.176, 0.3605], ["C", "2i", 0.3602, 0.6638, 0.9377], ["C", "2i", 0.3866, 0.7042, 0.4671], ["C", "2i", 0.4179, 0.2865, 0.4761], ["C", "2i", 0.4324, 0.9463, 0.1855], ["C", "2i", 0.4643, 0.075, 0.3012], ["H", "2i", 0.0829, 0.2082, 0.0243], ["H", "2i", 0.059, 0.3931, 0.7053], ["H", "2i", 0.1145, 0.806, 0.4785], ["H", "2i", 0.1865, 0.4363, 0.2075], ["H", "2i", 0.1438, 0.9544, 0.1267], ["H", "2i", 0.1869, 0.1661, 0.3211], ["H", "2i", 0.3328, 0.6184, 0.375], ["H", "2i", 0.3245, 0.3661, 0.5255], ["H", "2i", 0.4078, 0.4606, 0.7976], ["H", "2i", 0.513, 0.6909, 0.9783], ["O", "2i", 0.0928, 0.0826, 0.7052], ["O", "2i", 0.3951, 0.1205, 0.8234]], "relaxed_in": "r²SCAN+rVV10", "starting_structure": "a measured one from the Crystallography Open Database"}, "values": {"refractive_index_at_long_wavelengths": 1.95, "electronic_permittivity": 3.94, "refractive_index_at_589_nm": 2.13, "refractive_index_at_589_nm_by_polarisation": {"at 42° from c": 1.53, "at 32° from a": 2.06, "at 50° from c": 2.8}, "birefringence_at_long_wavelengths": 0.858, "birefringence_at_589_nm": 1.262, "abbe_number": 4.3, "onset_of_direct_absorption_at_1_per_μm_eV": 2.77, "onset_above_band_gap_eV": 0.02, "onset_of_direct_absorption_at_10_per_μm_eV": 2.81, "direct_absorption_at_589_nm_per_μm": 0, "efficiency_of_an_ideal_solar_cell_0.5_μm_thick_by_direct_absorption_percent": 7.6}, "ground_state": {"method": "r²SCAN+rVV10", "program": "dft", "energy_above_hull_meV_per_atom": 204, "magnetic_order": "none"}, "notes_on_the_results": {"notes": ["Every transition is moved up by 0.59 eV, which makes the least direct gap 2.77 eV, as in HSE06. The band gap in HSE06 is 2.74 eV, and without phonons nothing is absorbed between the two.", "The transition across r²SCAN+rVV10's least direct gap, at the zone-boundary point k = (0, 0.5, 0), is allowed: its Kane energy 2|p|²/m is 1.73 eV, as a mean over polarisations.", "Some polarisation reaches 1 per μm at 2.77 eV, and each has done so by 3.55 eV. But they don't all reach it at once until 3.97 eV.", "Up to 10 eV, the mean ε₂, smoothed by 0.1 eV, has 6 peaks, of which the lowest in energy and the most prominent are 5.1 at 3.0 eV, 3.2 at 4.7 eV, 2.9 at 5.5 eV and 4.2 at 6.0 eV.", "The mean indices, the absorption, its onsets and the efficiency are from n and k averaged over the three principal polarisations, whose permittivities are the eigenvalues of the complex tensor. The electronic permittivity is the mean of those eigenvalues in the static limit, and so needn't be the mean index squared.", "Sunlight (AM1.5G) offers 3.6 mA/cm² above the band gap of 2.74 eV, of which a film 500 nm thick on a mirror, with no reflection at its front, absorbs 3.4. With only the radiative loss of a perfect absorber with that gap, a film's efficiency would be 7.6%.", "The remaining notes are on the crystal's structure and ground state.", "Its volume ends 8% smaller than in the measured structure from which it began. The calculation leaves out thermal and zero-point expansion."]}, "run_times": {"this_property": ["HSE06 single point with band energies (54 atoms, 24 k-points, bands at 6 k-points): 19 s on 32 vCPUs (AMD EPYC).", "r²SCAN+rVV10 single point with independent-particle optics (54 atoms, 36 k-points, 209 bands, k·p interpolation between the k-points): 38 s on 16 vCPUs (Intel Xeon).", "r²SCAN+rVV10 single point with independent-particle optics (54 atoms, 36 k-points, 1 k-point for the optics, 70 empty bands): 46 s on 16 vCPUs (Intel Xeon).", "Together these used 33 vCPU-minutes."]}}